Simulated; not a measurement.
{"formula": "Hf3ZrO8", "space_group": "P1", "property": "a calculation that gave no result", "of": {"calculation": "a search for hops in a learned potential", "settings": {"ion": "O", "by": "interstitial"}}, "method": {"name": "a search for hops in a learned potential, for the crystal as relaxed in r²SCAN", "program": "UPET 0.3.1, and the DFT code"}, "notes": ["The remaining notes are on the crystal's structure and ground state.", "The gap in r²SCAN is typically 20 to 30% too narrow, by our tests."], "caution": "Some of these results are doubtful; see the notes after them.", "structure": {"cell": {"a": 5.041, "b": 5.069, "c": 5.256, "alpha": 90.09, "beta": 90.01, "gamma": 90.15}, "sites": [["Hf", "1a", 0, 0, 0], ["Hf", "1a", 0, 0.5007, 0.4353], ["Hf", "1a", 0.5346, 0.5004, 0.9356], ["Zr", "1a", 0.5329, 0.0008, 0.4989], ["O", "1a", 0.1954, 0.1417, 0.3358], ["O", "1a", 0.2008, 0.6429, 0.1035], ["O", "1a", 0.3369, 0.1406, 0.8374], ["O", "1a", 0.3373, 0.6371, 0.6027], ["O", "1a", 0.7301, 0.2514, 0.1981], ["O", "1a", 0.7312, 0.7498, 0.2353], ["O", "1a", 0.8069, 0.2504, 0.7001], ["O", "1a", 0.8076, 0.7491, 0.7367]], "relaxed_in": "r²SCAN", "starting_structure": "an ordered model of a disordered alloy, made by putting other elements into a structure from the Materials Project or the Crystallography Open Database and relaxing it with the learned potential PET-OMat"}, "ground_state": {"method": "r²SCAN", "program": "dft", "energy_above_hull_meV_per_atom": 20, "magnetic_order": "none"}, "notes_on_the_results": {"notes": ["No barrier is given for interstitial O, since the search in the learned potential failed to reach the saddle of a hop that may decide the barrier, and a second search, in PET-OMat, gave no sound path either. So DFT had no sound path to calculate. The search ran in the learned potential PET-MAD, in a supercell of 48 atoms that repeats every 8.9 Å, with the crystal's lattice held. The interstitial and its saddles were then relaxed again in a cell of 288 atoms (14.6 Å), whose energies are given. The potential has no notion of charge. The interstitial can rest in several forms. Form A is a pair of O atoms 1.45 Å apart that share one O2 site. Form B, which is 0.05 eV higher, is a pair of O atoms 1.44 Å apart that share one O3 site. Form C, which is 0.06 eV higher, is a pair of O atoms 1.44 Å apart that share one O1 site. Form D, which is 0.11 eV higher, is at (0.25, 0.77, 0.58), with 1 Zr at 2.10 Å, 1 Hf at 2.14 Å and 1 O at 1.46 Å. Form E, which is 0.59 eV higher, is at (0.96, 0.78, 0.68), with 2 Hf at 2.11 Å and 1 O at 1.45 Å. Form F, which is 0.61 eV higher, is at (0.96, 0.28, 0.75), with 2 Hf at 2.10 Å and 1 O at 1.45 Å. Form G, which is 0.68 eV higher, is at (0.44, 0.76, 0.15), with 1 Hf at 2.01 Å and 1 O at 1.47 Å. Energies are counted from the interstitial's lowest form. The interstitial's lowest hops are one from form A to form G, of 0.89 Å, with its saddle at 0.72 eV; one from form C to form D, in which 2 atoms move together, by 2.29 and 0.82 Å, at 1.23 eV in the smaller cell; one from form E to form F, in which 2 atoms move together, by 2.50 and 0.84 Å, at 2.00 eV. A saddle that is given only for the smaller cell couldn't be followed into the larger. Of 80 candidate hops, 3 were followed to a saddle. Halfway along, and roughly relaxed by the potential in the smaller cell, 2 hops whose saddles weren't reached lie at 0.45 eV and 0.74 eV. The search broke down there, so that is no result. Their bands had their highest images at 7.06 eV and 6.94 eV when given up, which is no result either. The search was then repeated with PET-OMat as the potential. As the potential relaxes them, without DFT, the hops that it followed to a saddle cross the crystal along b at 0.80 eV, which is at best an upper limit. That figure doesn't count as a value. Halfway along, and roughly relaxed by the potential in the smaller cell, 3 hops whose saddles weren't reached lie at 0.13 eV, 0.13 eV and 0.31 eV. The search broke down there, so that is no result. 2 of their bands had their highest images at 7.63 eV and 8.09 eV when given up, which is no result either. Every barrier, place, length and energy here, but the perfect crystal's, comes from structures that the learned potential relaxed and DFT didn't. Fixed settings of the search for hops, unless a run says otherwise: BFGS relaxes the defect's forms to 0.015 eV/Å or for 150 steps, whichever comes first. A band starts with 5 to 9 images between its ends, and has springs of 1 eV/Å² and the improved tangent. FIRE moves it to 0.3 eV/Å or for 25 steps, and then, with its top image climbing and looser limits for the others, to 0.04 eV/Å or for 80 steps. A band that passes a resting place is split there. A top image that hasn't settled is then moved on its own, by BFGS. A hop is given up if its ends relax to other places, if over 0.12 eV/Å is left on its top image, or if an atom jumps over 2.2 Å between images. In a larger cell BFGS relaxes each form and saddle to 0.01 eV/Å or for 110 steps, with a saddle kept from moving along its band. Any band still running 120 minutes into the search is stopped, and so is any relaxation at 180 minutes. Within one search, any second potential only recalculates the energies, with no atom moved, and its figures aren't given here.", "In hindsight, the atoms don't move in step in the hop whose moves are 2.29 and 0.82 Å, though they're said to move together. At the top of its path, at least one of them has under a third of the fastest one's pace, for the length of its move."]}, "run_times": {"this_calculation": ["The learned potential PET-MAD, relaxations and nudged elastic bands for an interstitial's hops (49 atoms, at least 3 paths, minima and saddles relaxed again with 289 atoms): 2.0 h on 16 vCPUs (AMD EPYC).", "The learned potential PET-OMat, relaxations and nudged elastic bands for an interstitial's hops (49 atoms, at least 23 paths, minima and saddles relaxed again with 289 atoms): 89 min on 16 vCPUs (AMD EPYC).", "Together these used 56 vCPU-hours."]}}